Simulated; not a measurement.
{"formula": "BiSn4Se5", "space_group": "I4", "property": "Bader charges", "method": {"name": "r²SCAN+rVV10, with Bader's analysis of the density", "program": "our DFT code", "known_error": "In our tests on over 100 crystals, our DFT code's and VASP's mean charges of an element differed by 0.01 e in the median, and by about 0.3 e at most, in perchlorates, where our DFT code's match a calculation with all the electrons."}, "notes": ["A Bader charge is not an oxidation state: in a salt it's usually smaller, and in an alloy it also counts how the atoms share the space.", "Our own script averages the atoms' charges, and gives any maximum of the density on a bond between two like atoms of a non-metal or metalloid to those atoms.", "Electrons between the atoms, as in an electride, count as an atom's unless the density has a maximum there.", "The values leave out spin–orbit coupling."], "structure": {"cell": {"a": 9.46, "c": 6.124}, "sites": [["Bi", "2a", 0, 0, 0], ["Sn", "8c", 0.1017, 0.2975, 0.5064], ["Se", "2a", 0, 0, 0.4863], ["Se", "8c", 0.1003, 0.2983, 0.0418]], "relaxed_in": "r²SCAN+rVV10", "starting_structure": "a calculated one from the Alexandria database"}, "values": {"mean_charges_e": {"Bi": 0.85, "Sn": 0.88, "Se": -0.88}, "mean_basin_volumes_Å3": {"Bi": 26.6, "Sn": 24.4, "Se": 30.0}}, "ground_state": {"method": "r²SCAN+rVV10", "program": "our DFT code", "energy_above_hull_meV_per_atom": 85, "magnetic_order": "none"}, "run_times": {"this_property": ["Our DFT code, r²SCAN+rVV10 single point with Bader charges (10 atoms, 320 k-points): 20 s on 16 vCPUs (AMD EPYC)."]}}